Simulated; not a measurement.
{"material": "amorphous SiO₂/largely crystalline HfO₂ with an oxide layer of 50% Lu and 50% Pa", "family": "dipole layers between amorphous silica and largely crystalline hafnia", "design": {"dopant": "Lu", "codopant": "Pa", "share": 50}, "added_cations_1e14_per_cm2": {"Lu": 3.63, "Pa": 3.63}, "method": "Learned potentials made this structure. NEP89 quenched the two films, and PET-MAD relaxed them, and then, with every mass set to 25 u, melted the middle of the stack at 5000 K, held it at 3200 K for 4.5 ps, cooled it to 1400 K in 9 ps and then to 100 K, and relaxed it. r²SCAN at 500 eV (PAW, Γ point, dipole correction) then relaxed it for up to 12 steps, towards 0.12 eV/Å. Atoms tagged 0 stayed where the potentials put them, and those tagged 2 moved as one body. The undoped stacks' and crystalline oxides' values were calculated beforehand in the DFT code, with the same PAW files. A threshold shift is the vacuum step of a blank, which is the same stack with a layer of HfO₂, less this stack's.", "check_against_measurements": "This method missed its check: for six elements, differences between mean shifts were 0.32 V off, where 0.25 was allowed and predicting no change gives 0.44. That supports a large change's direction, and not its size. The other quantities are unchecked. No measured shift was compared for Lu. No measured shift was compared for Pa.", "limits": "There is no silicon channel, gate metal or fixed charge, and the layer was put at the interface by hand. The potentials have no explicit long-range electrostatics. PET-MAD's energies favour large dipoles more than r²SCAN's do, so it probably exaggerates differences between layers. The slab's free faces can set its gap. The melt's height is fixed by an assumed volume for each oxide, which the added thickness mostly repeats.", "note": "This is one small glass. Its step scatters from glass to glass by 0.6 to 1.2 V, depending on the layer, so only the mean of many is a prediction. A state's shares are as the DFT code divides it among the atoms, and another division would give other shares.", "zero_of_the_shifts": "The blank only adds HfO₂ to HfO₂, which should shift nothing, yet its vacuum step lies 0.26 ± 0.05 V from that of the stack with no layer, for an unknown cause. So the zero of these shifts is unsure by about that much, and those from the blank were mostly more negative than the measured ones.", "threshold_shift_of_all_cells_V": {"mean": 0.011, "standard_error": 0.061, "cells": 128, "mean_from_the_stack_with_no_layer": 0.276}, "r2SCAN": {"vacuum_step_hafnia_less_silica_eV": -1.426, "slab_gap_eV": 2.677, "highest_filled_state_shares": {"O": 0.94, "Si": 0.0, "Hf": 0.05, "Lu": 0.01, "Pa": 0.01}, "lowest_empty_state_shares": {"O": 0.11, "Si": 0.0, "Hf": 0.0, "Lu": 0.0, "Pa": 0.88}, "threshold_shift_V": -0.48, "largest_force_left_eV_per_angstrom": 0.474, "dopants": {"Lu": {"effective_coordination_number": 5.18, "oxygen_bond_angstrom": 2.193, "share_of_its_oxygens_on_Si": 0.39, "share_of_its_oxygens_on_Hf": 0.44}, "Pa": {"effective_coordination_number": 5.66, "oxygen_bond_angstrom": 2.18, "share_of_its_oxygens_on_Si": 0.33, "share_of_its_oxygens_on_Hf": 0.57}}, "Si_O_Si_bridges": 42, "oxygens_on_one_Si": 12, "O_O_bonds": 0}, "structure_from_the_learned_potentials": {"cell_angstrom": [10.5, 10.5, 29.0], "elements": "O O O O O Si O Si O O O O Si O Si O Si O Si O O O O Si O Si Si Si O Si O O O Si O Si Si O Si Si O O Si O O Si O Si O O O O O O O Si Si O O O O Si O O O O O O Si O O Si O Hf O O O O Hf Hf O O Hf O O Hf O O Hf O Hf O O O O O Hf O Hf O O O O O O O Hf O O O Hf Hf Hf O O Hf O Hf Hf O O O Hf Hf Hf O O O O O O Hf Hf Hf O O Hf O O O O O O Hf Lu Pa O O O Pa O O Lu O O Lu O Pa O O O O O Pa O O Lu O", "tags": "000101110101011001100000000101101110000000101101110011000101111110111101122221211211221121212222121122221221211221121212221111222112111211111212111111111111111111111111", "positions_angstrom": [[1.98, 3.914, 7.835], [7.871, 2.614, 7.953], [5.545, 5.747, 6.457], [5.663, 2.981, 10.531], [4.013, 0.08, 5.877], [9.329, 2.466, 13.873], [5.284, 8.104, 10.357], [0.317, 5.991, 11.3], [9.98, 6.447, 5.075], [5.435, 6.824, 12.698], [4.756, 4.007, 8.225], [3.956, 1.325, 11.539], [0.583, 4.335, 8.565], [7.312, 9.55, 9.577], [4.731, 6.865, 11.256], [0.914, 9.46, 8.815], [7.845, 2.907, 6.338], [8.617, 3.368, 15.009], [2.063, 10.488, 9.394], [8.814, 4.104, 5.817], [8.344, 1.584, 5.503], [6.611, 7.559, 8.134], [1.002, 4.284, 5.422], [5.262, 9.753, 6.493], [1.362, 9.98, 6.301], [8.335, 0.04, 6.025], [10.143, 5.045, 5.916], [7.856, 0.019, 10.739], [5.351, 8.254, 5.87], [5.485, 1.837, 11.657], [8.692, 9.76, 11.932], [2.798, 0.661, 8.129], [3.161, 7.091, 11.579], [8.677, 9.909, 13.571], [1.971, 2.7, 12.513], [9.176, 7.733, 5.714], [5.084, 4.227, 6.655], [10.095, 8.07, 7.011], [2.203, 3.553, 6.247], [0.196, 9.522, 7.366], [6.27, 3.27, 6.087], [4.989, 9.603, 8.08], [2.641, 2.221, 11.131], [9.394, 0.018, 7.28], [8.754, 1.175, 10.057], [4.626, 4.032, 9.831], [2.123, 1.965, 5.942], [1.81, 1.662, 13.768], [2.603, 8.148, 13.948], [6.555, 5.965, 15.544], [6.756, 10.362, 6.364], [8.835, 9.25, 5.096], [4.908, 5.509, 10.379], [4.719, 9.757, 14.272], [10.26, 2.956, 8.738], [2.582, 0.539, 6.53], [6.294, 7.138, 6.587], [2.875, 9.554, 10.407], [7.734, 7.048, 5.906], [4.458, 7.446, 15.792], [8.238, 3.772, 10.213], [8.437, 4.325, 11.725], [7.124, 4.554, 12.558], [9.25, 5.704, 11.58], [1.608, 1.277, 10.297], [10.331, 5.324, 7.518], [3.158, 3.497, 10.292], [0.764, 5.11, 9.978], [8.781, 2.595, 9.274], [9.372, 3.153, 12.43], [3.7, 4.014, 5.839], [6.003, 8.73, 9.072], [0.37, 2.222, 14.443], [1.655, 7.396, 22.397], [5.153, 0.712, 23.925], [10.405, 1.026, 22.098], [5.152, 3.52, 23.862], [5.059, 7.528, 20.337], [8.656, 2.145, 22.392], [3.339, 3.467, 16.138], [1.848, 5.032, 19.639], [1.653, 0.713, 23.92], [3.56, 8.796, 19.826], [8.68, 7.516, 20.327], [5.156, 8.773, 23.871], [5.156, 7.397, 22.401], [3.663, 2.545, 18.165], [5.434, 2.661, 15.884], [3.406, 10.061, 23.496], [1.653, 2.463, 20.134], [10.406, 10.063, 23.494], [3.725, 5.078, 17.558], [3.404, 1.027, 22.104], [8.655, 5.96, 23.922], [5.15, 5.959, 23.924], [6.909, 8.805, 21.919], [10.303, 3.922, 19.775], [10.404, 6.279, 22.102], [8.774, 1.006, 18.57], [5.443, 9.882, 19.611], [1.653, 5.959, 23.918], [3.404, 6.28, 22.102], [1.651, 3.52, 23.857], [6.904, 6.28, 22.109], [8.62, 4.808, 20.004], [3.398, 3.549, 21.907], [10.402, 4.809, 23.487], [10.112, 2.568, 18.203], [10.404, 8.8, 21.916], [7.051, 4.433, 17.794], [10.188, 8.768, 19.793], [3.401, 4.81, 23.488], [5.153, 2.145, 22.395], [0.207, 0.108, 19.089], [1.694, 4.882, 15.798], [6.906, 10.063, 23.5], [5.119, 2.361, 20.263], [1.653, 2.144, 22.389], [7.021, 3.678, 19.651], [1.658, 8.771, 23.866], [8.653, 3.521, 23.861], [10.4, 3.551, 21.904], [10.366, 9.262, 16.304], [5.781, 5.838, 17.438], [1.639, 1.391, 18.431], [6.587, 7.502, 18.036], [6.903, 3.554, 21.909], [6.905, 1.03, 22.111], [8.656, 8.772, 23.874], [6.915, 1.788, 18.352], [1.547, 10.285, 16.565], [6.903, 4.81, 23.493], [6.883, 8.374, 19.755], [3.619, 3.918, 19.728], [10.308, 8.026, 17.927], [8.659, 0.714, 23.922], [5.056, 1.054, 18.643], [1.615, 7.917, 20.155], [10.45, 5.132, 17.925], [3.1, 0.1, 19.003], [9.9, 9.141, 14.308], [3.413, 8.803, 21.914], [8.699, 2.289, 20.267], [8.656, 7.399, 22.402], [6.059, 7.701, 14.404], [1.655, 6.341, 17.845], [7.298, 9.435, 14.282], [8.572, 1.027, 13.84], [3.22, 7.916, 18.036], [5.765, 0.856, 14.945], [4.907, 0.067, 16.769], [5.74, 2.24, 13.221], [6.255, 4.226, 14.379], [3.085, 1.798, 14.767], [5.32, 4.897, 19.646], [2.543, 5.958, 14.112], [8.311, 9.83, 19.503], [3.231, 9.027, 15.967], [0.43, 7.599, 11.025], [1.608, 0.169, 13.189], [4.094, 4.574, 14.581], [1.455, 7.584, 16.063], [1.635, 2.562, 16.808], [1.847, 8.743, 12.09], [6.529, 0.638, 11.433], [1.119, 5.705, 12.668], [10.403, 3.673, 16.334], [9.038, 0.128, 16.754]]}, "structure_after_r2SCAN": {"cell_angstrom": [10.5, 10.5, 29.0], "elements": "O O O O O Si O Si O O O O Si O Si O Si O Si O O O O Si O Si Si Si O Si O O O Si O Si Si O Si Si O O Si O O Si O Si O O O O O O O Si Si O O O O Si O O O O O O Si O O Si O Hf O O O O Hf Hf O O Hf O O Hf O O Hf O Hf O O O O O Hf O Hf O O O O O O O Hf O O O Hf Hf Hf O O Hf O Hf Hf O O O Hf Hf Hf O O O O O O Hf Hf Hf O O Hf O O O O O O Hf Lu Pa O O O Pa O O Lu O O Lu O Pa O O O O O Pa O O Lu O", "tags": "000101110101011001100000000101101110000000101101110011000101111110111101122221211211221121212222121122221221211221121212221111222112111211111212111111111111111111111111", "positions_angstrom": [[1.98, 3.914, 7.835], [7.871, 2.614, 7.953], [5.545, 5.747, 6.457], [5.657, 3.089, 10.546], [4.013, 0.08, 5.877], [9.289, 2.312, 13.812], [5.244, 8.166, 10.307], [0.421, 5.891, 11.367], [9.98, 6.447, 5.075], [6.102, 6.803, 12.4], [4.756, 4.007, 8.225], [3.964, 1.318, 11.433], [0.583, 4.335, 8.565], [7.302, 9.601, 9.505], [4.974, 6.893, 11.265], [0.914, 9.46, 8.815], [7.845, 2.907, 6.338], [8.575, 3.208, 14.968], [2.056, 10.475, 9.391], [8.814, 4.104, 5.817], [8.344, 1.584, 5.503], [6.611, 7.559, 8.134], [1.002, 4.284, 5.422], [5.262, 9.753, 6.493], [1.362, 9.98, 6.301], [8.335, 0.04, 6.025], [10.143, 5.045, 5.916], [7.827, 0.034, 10.699], [5.351, 8.254, 5.87], [5.474, 1.896, 11.601], [8.528, 9.664, 11.899], [2.798, 0.661, 8.129], [3.582, 7.187, 12.1], [8.427, 9.796, 13.529], [1.98, 2.638, 12.502], [9.176, 7.733, 5.714], [5.084, 4.227, 6.655], [10.095, 8.07, 7.011], [2.203, 3.553, 6.247], [0.196, 9.522, 7.366], [6.27, 3.27, 6.087], [4.989, 9.603, 8.08], [2.633, 2.214, 11.087], [9.394, 0.018, 7.28], [8.766, 1.186, 10.069], [4.589, 4.078, 9.816], [2.123, 1.965, 5.942], [1.726, 1.556, 13.69], [2.047, 8.072, 14.142], [6.544, 5.949, 15.411], [6.756, 10.362, 6.364], [8.835, 9.25, 5.096], [4.804, 5.584, 10.32], [4.268, 9.461, 14.142], [10.26, 2.956, 8.738], [2.582, 0.539, 6.53], [6.294, 7.138, 6.587], [2.817, 9.51, 10.435], [7.734, 7.048, 5.906], [4.156, 7.095, 15.528], [8.262, 3.799, 10.23], [8.489, 4.247, 11.775], [7.205, 4.346, 12.688], [9.371, 5.602, 11.759], [1.597, 1.272, 10.274], [10.331, 5.324, 7.518], [3.134, 3.521, 10.294], [0.779, 5.074, 9.987], [8.78, 2.608, 9.278], [9.424, 3.02, 12.391], [3.7, 4.014, 5.839], [6.012, 8.749, 9.04], [0.32, 2.077, 14.401], [1.393, 6.986, 22.337], [4.89, 0.304, 23.865], [10.142, 0.617, 22.039], [4.889, 3.111, 23.803], [4.818, 7.177, 20.272], [8.394, 1.736, 22.332], [3.229, 3.233, 16.255], [1.52, 4.656, 19.733], [1.39, 0.304, 23.86], [3.366, 8.481, 19.784], [8.409, 7.151, 20.259], [4.894, 8.364, 23.811], [4.894, 6.988, 22.342], [3.518, 2.233, 18.112], [5.339, 2.293, 15.846], [3.144, 9.652, 23.437], [1.444, 2.051, 20.074], [10.144, 9.654, 23.435], [3.401, 4.811, 17.745], [3.142, 0.618, 22.045], [8.393, 5.551, 23.862], [4.888, 5.55, 23.865], [6.647, 8.396, 21.86], [10.003, 3.537, 19.73], [10.142, 5.87, 22.043], [8.528, 0.684, 18.554], [5.201, 9.544, 19.548], [1.391, 5.55, 23.858], [3.142, 5.871, 22.042], [1.389, 3.111, 23.798], [6.642, 5.872, 22.05], [8.301, 4.435, 19.805], [3.136, 3.14, 21.848], [10.14, 4.4, 23.427], [9.908, 2.2, 18.118], [10.142, 8.391, 21.857], [6.272, 4.251, 17.735], [9.902, 8.439, 19.746], [3.138, 4.4, 23.429], [4.891, 1.736, 22.336], [-0.033, -0.228, 19.097], [1.6, 4.558, 15.797], [6.644, 9.654, 23.441], [4.832, 1.903, 20.212], [1.391, 1.736, 22.329], [6.635, 3.403, 19.577], [1.396, 8.362, 23.806], [8.391, 3.112, 23.801], [10.137, 3.142, 21.844], [10.087, 8.879, 16.255], [5.343, 5.812, 17.081], [1.395, 1.019, 18.368], [6.259, 7.303, 17.898], [6.64, 3.145, 21.85], [6.643, 0.621, 22.051], [8.394, 8.363, 23.814], [6.694, 1.522, 18.31], [1.248, 9.948, 16.512], [6.641, 4.401, 23.434], [6.63, 8.015, 19.692], [3.331, 3.545, 19.754], [10.037, 7.661, 17.911], [8.397, 0.305, 23.862], [4.863, 0.72, 18.55], [1.383, 7.527, 20.008], [10.259, 4.789, 17.923], [2.883, -0.292, 18.796], [9.508, 8.878, 14.314], [3.151, 8.394, 21.855], [8.498, 1.934, 20.222], [8.394, 6.99, 22.342], [5.891, 7.622, 14.241], [1.43, 6.026, 18.015], [6.94, 9.51, 14.164], [8.546, 0.898, 13.792], [3.183, 7.549, 17.987], [5.248, 0.651, 14.715], [4.624, -0.247, 16.624], [5.612, 2.235, 13.194], [6.418, 3.983, 14.558], [3.01, 1.647, 14.707], [4.988, 4.46, 20.045], [2.513, 5.86, 14.345], [8.051, 9.49, 19.464], [2.98, 8.746, 16.08], [0.581, 7.5, 11.104], [1.523, 0.083, 13.097], [4.19, 4.506, 14.96], [1.328, 7.214, 16.218], [1.508, 2.209, 16.768], [1.979, 8.646, 12.16], [6.516, 0.707, 11.372], [1.371, 5.56, 12.632], [10.327, 3.387, 16.314], [8.842, -0.258, 16.774]]}, "run_times": ["melt and quench of 2 cells with the learned potential PET-MAD, 64 runs (168 atoms): 2,762 to 5,632 s each on 4 vCPUs (AMD EPYC, Intel Xeon).", "r²SCAN relaxation, 128 runs (168 atoms): 359 to 2,607 s each on 16 vCPUs (AMD EPYC, Intel Xeon).", "HSE06 single point, 4 runs (168 atoms): 468 to 1,078 s each on 16 vCPUs (AMD EPYC, Intel Xeon)."]}